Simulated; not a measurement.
{"compound": "Hf2(C6H15NSi)2(NMe2)4", "formula": "C20H54Hf2N6Si2", "g_per_mol": 791.8, "ligands_with_charges_guessed_from_their_bond_lengths": {"C6H15NSi": "CC(C)(C)[Si](C)(C)[N-2], bound by 1 N to 2 metal atoms", "NMe2": "C[N-]C, bound by 1 N"}, "crystal": "The start is a measured structure (at 150 K, Samuel D. Cosham et al., 2011, doi:10.1021/ic2015644; COD 4327005). As it's used here, it's in P2_1/c and is made of molecules, with 2 C20H54Hf2N6Si2 in a primitive cell.", "method": "Plane-wave PAW DFT in VASP 6.6.1, at 520 eV, without spin–orbit coupling. rev-vdW-DF2 relaxed the crystal, with its cell and in its starting symmetry unless a mode at Γ proved clearly unstable, and the free molecule. r²SCAN-D4, r²SCAN+rVV10 and, in all but the dearest crystals, PBE0-D4 are single points on those structures. The compound is taken to stay this crystal and to evaporate whole: melting, other crystal forms, the loss of a ligand and decomposition weren't calculated, so a value doesn't show that it can be sublimed. Each molecule is in a cube that keeps it over 9 Å from its images, with a dipole correction. The crystal's k-mesh is 2×2×2 for its energies, in a primitive cell of 9.8×11.7×13.5 Å, and repeats over at least 10.5 Å for its relaxation. PBE0's exact exchange is cut off at 7 Å in both phases. No other size of molecule was tried in the vapour. Every method shares rev-vdW-DF2's harmonic vibrations. The crystal has no thermal expansion or disorder, which overstates the entropy of sublimation and the pressure. The gas is ideal, with one conformer and any mirror image. Above its melting point the real pressure is the liquid's, which is lower. The vibrations come from finite differences, of 0.007 Å in the gas and 0.007 Å in the crystal, in a cell of 336 atoms at one k-point, with Phonopy and no dipole–dipole correction. Imaginary modes count as real, and none as under 8 cm⁻¹. By our own approximation, each group that can turn has a weak further spring, so that its entropy tends to a free rotor's and doesn't grow without limit.", "known_errors": ["In a check against measurements, rev-vdW-DF2 met our marks for enthalpies and temperatures, but missed our mark for changes between like compounds. They're mostly halides, carbonyls, cyclopentadienyls and β-diketonates, with no amide or alkoxide. Some vibrations, single points and gases' shapes were redone after its first scores.", "On 69 measured crystals the enthalpy's mean error was 13% in rev-vdW-DF2, 13% in r²SCAN-D4, 19% in r²SCAN+rVV10 and 11% in PBE0-D4, with biases of +8%, +3%, +17% and +3%. Part of that is the measurements', as two of one compound differ by 13% on average, in the 39 that have several. In rev-vdW-DF2 the change between 92 like pairs was off by 14 kJ/mol (81% of its mean size), with the right sign in 40 of the 53 changes of 10 kJ/mol or more.", "On 29, the kelvins at which a measured pressure is reached were off by 8%, 12%, 8% and 12%, in that order of methods, and the pressures by a mean 1.0, 1.6, 1.0 and 1.7 powers of ten. For the 16 metal-organics, hypothetical packings included, log10 of the calculated pressure over the measured one averaged +1.2, +1.9, +0.1 and +2.4, and 9 M(acac)3's entropies of sublimation were 12 to 20% too high, which r²SCAN+rVV10's high enthalpies offset.", "Hypothetical packings were off by 24% in 25 enthalpies and 15% in 6 temperatures, in rev-vdW-DF2. The worst temperature, ZrBr4's, was off by -44%.", "A second DFT program, our DFT code, repeated 44 early crystals' static energies on the same structures. It differed by a mean 1.5% in r²SCAN+rVV10, but was always lower in rev-vdW-DF2: by 4 to 7% for compounds with carbon, and by up to 18% for halides.", "In small crystals, 680 eV (six tested) or finer grids (five) moved the static energies by 0.6% at most. Another 3 Å on the least vacuum and the mesh's least repeat (eleven) moved them by up to 0.3%, or 2% in SbI3. A larger cell for the vibrations moved six crystals' entropies by up to 1.6%, and their lowest optical modes by up to 7%, but in 39 whose first cell had forces of over 0.04 eV/Å it moved the entropy by up to 6%, and in 17 of those a low mode by 10 to 58%. ", "For a random 30 early molecules of over 35 atoms, a longer search of the gas's shapes, from another seed, gained at most 0.6 kJ/mol (0.3% of the static energy). "], "spin": {"net_unpaired_electrons": "0", "about": "No other spin of the crystal's own molecule was calculated. The monomer's spin was chosen separately."}, "sublimation": [{"change": "Hf2(C6H15NSi)2(NMe2)4, crystal → Hf2(C6H15NSi)2(NMe2)4, gas", "static_energy_kJ_per_mol": {"rev-vdW-DF2": 155.2, "r²SCAN-D4": 136.5, "r²SCAN+rVV10": 162.6, "PBE0-D4": 125.0, "range": "37.6 kJ/mol, 26% of their mean size"}, "enthalpy_at_298_K_kJ_per_mol": {"rev-vdW-DF2": 151.8, "r²SCAN-D4": 133.1, "r²SCAN+rVV10": 159.2, "PBE0-D4": 121.6, "range": "37.6 kJ/mol, 27% of their mean size"}, "entropy_at_298_K_and_1_bar_J_per_mol_K": 293, "zero_point_change_kJ_per_mol": -4.0}, {"change": "1/2 Hf2(C6H15NSi)2(NMe2)4, crystal → HfC10H27N3Si (the monomer), gas", "static_energy_kJ_per_mol": {"rev-vdW-DF2": 345.4, "r²SCAN-D4": 347.4, "r²SCAN+rVV10": 366.1, "PBE0-D4": 340.5, "range": "25.6 kJ/mol, 7% of their mean size"}, "enthalpy_at_298_K_kJ_per_mol": {"rev-vdW-DF2": 342.3, "r²SCAN-D4": 344.3, "r²SCAN+rVV10": 363.0, "PBE0-D4": 337.4, "range": "25.6 kJ/mol, 7% of their mean size"}, "entropy_at_298_K_and_1_bar_J_per_mol_K": 253, "zero_point_change_kJ_per_mol": -1.9}], "vapour_pressure_over_the_crystal": {"°C": [25, 125, 175, 225], "log10_Pa": {"r²SCAN-D4": [-3.0, 2.8, 4.7], "r²SCAN+rVV10": [-7.6, -0.6, 1.7, 3.5], "PBE0-D4": [-1.0, 6.1, 7.5]}, "K_at_which_it_is_133_Pa_(1_Torr)": {"rev-vdW-DF2": 437, "r²SCAN-D4": 383, "r²SCAN+rVV10": 459, "PBE0-D4": 349, "range": "110 K, 27% of their mean size"}, "share_of_the_molecules_there": {"Hf2(C6H15NSi)2(NMe2)4": {"rev-vdW-DF2": 1.0, "r²SCAN-D4": 1.0, "r²SCAN+rVV10": 1.0, "PBE0-D4": 1.0}, "HfC10H27N3Si (the monomer)": {"rev-vdW-DF2": 1.4e-25, "r²SCAN-D4": 1.2e-31, "r²SCAN+rVV10": 5.1e-26, "PBE0-D4": 4.3e-35}}}, "parts_of_the_first_static_energy_kJ_per_mol": {"parting_the_rigid_molecules_in_rev-vdW-DF2": 159.5, "their_relaxing_in_the_gas_in_rev-vdW-DF2": -4.4, "the_D4_term_of_r²SCAN-D4": 97.1, "the_D4_term_of_PBE0-D4": 151.1}, "in_rev-vdW-DF2": {"mean_bonds_Å": {"measured": {"Hf–N": 2.044, "Hf to Hf (bridged, and perhaps no bond)": 3.052}, "relaxed_crystal": {"Hf–N": 2.049, "Hf to Hf (bridged, and perhaps no bond)": 3.049}, "gas": {"Hf–N": 2.047, "Hf to Hf (bridged, and perhaps no bond)": 3.045}}, "crystal": {"density_g_per_cm3": 1.71, "short_contacts_between_molecules_Å": {"H···H": 2.21, "C···H": 2.87, "C···C": 3.63}, "lowest_optical_modes_at_Γ_cm-1": "22 25 26 30 31 32 32 38 39 43 51 52", "space_group": "P2_1/c", "hall_symbol": "-P 2ybc", "cell_Å_and_degrees": [9.782, 13.465, 15.162, 90.0, 129.66, 90.0], "fractional_sites": "Hf 0.5180 0.5071 0.9075; Si 0.2700 0.6889 0.9185; N 0.3335 0.4586 0.7424; N 0.7315 0.5751 0.9368; N 0.4182 0.5909 0.9679; C 0.2327 0.3670 0.6968; C 0.2763 0.5295 0.6523; C 0.7684 0.5781 0.8579; C 0.8610 0.6316 0.0405; C 0.2396 0.8946 0.8681; C 0.5474 0.8308 0.0218; C 0.3912 0.7901 0.8166; C 0.0508 0.6569 0.7750; C 0.2343 0.7121 0.0255; C 0.3665 0.8066 0.9058; H 0.0890 0.3800 0.6494; H 0.2802 0.3137 0.7663; H 0.2451 0.3311 0.6362; H 0.2954 0.5000 0.5924; H 0.3526 0.5996 0.6882; H 0.1334 0.5491 0.6005; H 0.7640 0.6549 0.8296; H 0.6713 0.5331 0.7809; H 0.9026 0.5484 0.8979; H 0.9979 0.6032 0.0872; H 0.8312 0.6276 0.0994; H 0.8621 0.7115 0.0220; H 0.2238 0.9122 0.9322; H 0.1066 0.8806 0.7857; H 0.2922 0.9621 0.8573; H 0.6412 0.7686 0.0532; H 0.5359 0.8484 0.0880; H 0.6075 0.8963 0.0140; H 0.4459 0.8577 0.8072; H 0.2648 0.7729 0.7312; H 0.4859 0.7291 0.8420; H 0.0649 0.6461 0.7090; H 0.9494 0.7147 0.7440; H 0.9992 0.5869 0.7815; H 0.1864 0.6441 0.0388; H 0.1351 0.7707 0.9972; H 0.3591 0.7345 0.1094"}, "gas": {"Hf2(C6H15NSi)2(NMe2)4": {"search": "The learned potential OrbMol-v2 relaxed 56 shaken starts, with any groups turned, and no other isomer tried. DFT relaxed the shape that it has in the crystal's start, and the potential's lowest. The first ended lower, by 6.2 kJ/mol.", "ligand_atoms_at_bonding_distance": "Hf has 4 N (×2)", "dipole_D": 0.0, "symmetry_within_0.3_Å": {"symmetry_number": 1}, "lowest_modes_cm-1": "12 24 30 32 33 40 40 43 46 50 53 58", "structure_Å": "Hf 1.198 0.871 0.351; Hf -1.198 -0.871 -0.351; Si -2.046 2.184 0.721; Si 2.046 -2.184 -0.721; N 1.996 2.269 -0.908; N 2.124 0.697 2.173; N -1.996 -2.269 0.908; N -2.124 -0.697 -2.173; N -0.852 0.942 0.511; N 0.852 -0.942 -0.511; C 2.248 2.189 -2.336; C 2.259 3.598 -0.378; C 3.284 1.435 2.638; C 1.619 -0.215 3.187; C -2.248 -2.189 2.336; C -2.259 -3.598 0.378; C -3.284 -1.435 -2.638; C -1.619 0.215 -3.187; C -2.892 4.077 2.664; C -2.028 1.889 3.538; C -0.440 3.570 2.595; C 2.892 -4.077 -2.664; C 2.028 -1.889 -3.538; C 0.440 -3.570 -2.595; C -1.854 3.510 -0.609; C -3.774 1.434 0.555; C 1.854 -3.510 0.609; C 3.774 -1.434 -0.555; C -1.847 2.968 2.459; C 1.847 -2.968 -2.459; H 1.611 2.898 -2.905; H 2.042 1.174 -2.708; H 3.303 2.432 -2.578; H 3.322 3.890 -0.502; H 2.030 3.647 0.703; H 1.641 4.373 -0.878; H 3.050 2.054 3.530; H 3.665 2.107 1.851; H 4.114 0.755 2.923; H 2.387 -0.961 3.486; H 0.743 -0.772 2.813; H 1.308 0.323 4.108; H -1.611 -2.898 2.905; H -2.042 -1.174 2.708; H -3.303 -2.432 2.578; H -3.322 -3.890 0.502; H -2.030 -3.647 -0.703; H -1.641 -4.373 0.878; H -3.050 -2.054 -3.530; H -3.665 -2.107 -1.851; H -4.114 -0.755 -2.923; H -2.387 0.961 -3.486; H -0.743 0.772 -2.813; H -1.308 -0.323 -4.108; H -3.922 3.690 2.590; H -2.781 4.889 1.928; H -2.782 4.525 3.669; H -1.290 1.078 3.423; H -3.036 1.442 3.507; H -1.892 2.325 4.546; H -0.311 4.028 3.594; H -0.252 4.358 1.846; H 0.344 2.796 2.496; H 3.922 -3.690 -2.590; H 2.781 -4.889 -1.928; H 2.782 -4.525 -3.669; H 1.290 -1.078 -3.423; H 3.036 -1.442 -3.507; H 1.892 -2.325 -4.546; H 0.311 -4.028 -3.594; H 0.252 -4.358 -1.846; H -0.344 -2.796 -2.496; H -0.856 3.976 -0.578; H -2.607 4.309 -0.514; H -1.973 3.054 -1.606; H -3.905 1.006 -0.455; H -4.563 2.190 0.695; H -3.949 0.628 1.287; H 0.856 -3.976 0.578; H 2.607 -4.309 0.514; H 1.973 -3.054 1.606; H 3.905 -1.006 0.455; H 4.563 -2.190 -0.695; H 3.949 -0.628 -1.287"}, "HfC10H27N3Si (the monomer)": {"search": "The learned potential OrbMol-v2 relaxed 48 shaken starts, with its groups turned and its ligands swung about the metal. DFT relaxed the shape that it has in the crystal's start, and the potential's lowest. The second ended lower, by 0.8 kJ/mol. A longer search with the potential, from another seed, then proposed a form. DFT relaxed that, which gained under 0.3 kJ/mol, if anything.", "net_unpaired_electrons": 0, "ligand_atoms_at_bonding_distance": "Hf has 3 N", "dipole_D": 5.32, "symmetry_within_0.3_Å": {"symmetry_number": 1}, "lowest_modes_cm-1": "0 16 32 32 64 65 86 111 112 143 153 158", "structure_Å": "Hf 1.088 -0.179 -0.507; Si -1.257 1.619 1.460; N -0.045 0.838 0.535; N 1.331 -1.982 0.420; N 0.307 -0.240 -2.392; C 1.825 -3.162 -0.275; C 0.903 -2.323 1.772; C 0.698 -1.244 -3.372; C -0.796 0.569 -2.897; C -3.974 1.309 2.257; C -2.644 -0.800 2.002; C -3.381 0.454 -0.023; C -1.594 3.351 0.779; C -0.693 1.818 3.255; C -2.891 0.603 1.426; H 2.182 -2.916 -1.289; H 1.041 -3.940 -0.378; H 2.675 -3.622 0.269; H 0.103 -3.091 1.761; H 0.520 -1.432 2.287; H 1.747 -2.737 2.361; H -0.131 -1.946 -3.598; H 1.552 -1.845 -3.018; H 1.001 -0.775 -4.329; H -0.506 1.096 -3.829; H -1.095 1.315 -2.150; H -1.680 -0.058 -3.137; H -3.677 1.417 3.313; H -4.204 2.313 1.866; H -4.913 0.724 2.237; H -1.888 -1.344 1.415; H -2.301 -0.762 3.050; H -3.579 -1.393 1.981; H -4.319 -0.134 -0.052; H -3.590 1.431 -0.491; H -2.637 -0.069 -0.643; H -1.952 3.315 -0.263; H -2.342 3.898 1.376; H -0.663 3.941 0.789; H 0.246 2.394 3.286; H -1.434 2.354 3.870; H -0.498 0.843 3.729"}}}, "doubts": ["Some of these results are doubtful; see the notes after them."], "notes_on_the_results": {"doubts": ["Free Hf2(C6H15NSi)2(NMe2)4 has 1 mode under 15 cm⁻¹ in size. Unless it's only a group's turning, such a mode swings too far in the harmonic model, and each may overstate the pressure two to four times."]}, "run_times": ["r²SCAN single point on a molecule, to choose its spin, in VASP (84 atoms): 69 s on 32 vCPUs (AMD EPYC).", "rev-vdW-DF2 relaxation of a crystal and its cell in VASP (168 atoms): 1,007 s on 16 vCPUs (AMD EPYC).", "rev-vdW-DF2 force constants of a crystal by finite differences in VASP, 18 runs (336 atoms): 1,832 to 3,131 s each on 32 vCPUs (AMD EPYC, Intel Xeon).", "phonons and free energies from the force constants, in Phonopy (168 atoms): 13 s on 4 vCPUs (Intel Xeon).", "single points on a crystal, up to r²SCAN+rVV10, in VASP (168 atoms): 1,232 s on 16 vCPUs (AMD EPYC).", "single points on a crystal, up to PBE0, in VASP (168 atoms): 3,341 s on 32 vCPUs (AMD EPYC).", "rev-vdW-DF2 single point on a molecule in its crystal's shape, in VASP (84 atoms): 152 s on 32 vCPUs (AMD EPYC).", "a search of a molecule's shapes, with the learned potential OrbMol-v2, 3 runs (42 to 84 atoms): 165 to 623 s each on 8 vCPUs (AMD EPYC, Intel Xeon).", "rev-vdW-DF2 relaxation of a molecule in VASP, 2 runs (84 atoms): 697 to 1,355 s each on 32 vCPUs (AMD EPYC).", "rev-vdW-DF2 force constants of a molecule by finite differences in VASP, 12 runs (84 atoms): 1,056 to 1,804 s each on 32 vCPUs (AMD EPYC, Intel Xeon).", "single points on a molecule, up to r²SCAN+rVV10, in VASP (84 atoms): 373 s on 32 vCPUs (Intel Xeon).", "single points on a molecule, up to PBE0, in VASP (84 atoms): 539 s on 32 vCPUs (AMD EPYC).", "r²SCAN single point on a molecule, to choose its spin, in VASP, 2 runs (42 atoms): 71 to 177 s each on 16 vCPUs (AMD EPYC).", "rev-vdW-DF2 relaxation of a molecule in VASP, 3 runs (42 atoms): 564 to 1,630 s each on 16 vCPUs (AMD EPYC, Intel Xeon).", "rev-vdW-DF2 force constants of a molecule by finite differences in VASP, 4 runs (42 atoms): 1,518 to 2,273 s each on 16 vCPUs (AMD EPYC, Intel Xeon).", "single points on a molecule, up to r²SCAN+rVV10, in VASP (42 atoms): 343 s on 16 vCPUs (AMD EPYC).", "single points on a molecule, up to PBE0, in VASP (42 atoms): 426 s on 16 vCPUs (AMD EPYC)."]}